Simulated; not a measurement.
{"formula": "C18H32N4O4", "space_group": "P-1", "property": "electric field gradients and quadrupole couplings", "method": {"name": "r²SCAN+rVV10", "program": "dft", "known_error": "In our tests on 74 crystals, 83 quadrupole couplings of various elements lay typically 10% from the measured ones, and within 25% four times in five, though small ones can be far off."}, "notes": ["The gradients are for atoms at rest. Vzz is the tensor's principal value of largest size. A coupling is the size of eQVzz/h, for the isotope's tabulated quadrupole moment Q (Stone, IAEA, INDC(NDS)-0833, 2021). A site's number counts its element's sites in the structure's order.", "Our tests had no ²H, and no ¹⁴N in a molecule. Where water or a CH₃, NH₃ or NH₄ group turns, a measured coupling is an average, and can be far smaller.", "The remaining notes are on the crystal's structure and ground state.", "In a crystal of molecules, the gap in r²SCAN+rVV10 was typically 35 to 45% narrower than by G₀W₀ in our tests."], "caution": "Some of these results are doubtful; see the notes after them.", "structure": {"cell": {"a": 5.858, "b": 7.195, "c": 12.085, "alpha": 72.76, "beta": 87.37, "gamma": 87.02}, "sites": [["C", "2i", -0.0096, 0.3439, 0.3256], ["C", "2i", 0.02, 0.7877, 0.0249], ["C", "2i", 0.1569, 0.9205, 0.9249], ["C", "2i", 0.2052, 0.1084, 0.9515], ["C", "2i", 0.2377, 0.301, 0.3643], ["C", "2i", 0.2606, 0.3278, 0.4837], ["C", "2i", 0.3434, 0.2448, 0.8553], ["C", "2i", 0.3164, 0.0938, 0.3667], ["C", "2i", 0.4269, 0.4606, 0.1736], ["H", "2i", 0.0252, 0.6683, 0.7615], ["H", "2i", 0.0142, 0.3467, -0.0054], ["H", "2i", 0.0599, 0.9554, 0.8455], ["H", "2i", 0.0677, 0.5097, 0.6737], ["H", "2i", 0.1221, 0.7604, 0.6156], ["H", "2i", 0.1185, 0.7478, 0.1041], ["H", "2i", 0.1507, 0.2298, 0.5479], ["H", "2i", 0.2117, 0.4771, 0.4825], ["H", "2i", 0.2164, 0.99, 0.4334], ["H", "2i", 0.3039, 0.0745, 0.0307], ["H", "2i", 0.3166, 0.8467, 0.9079], ["H", "2i", 0.2943, 0.0679, 0.2837], ["H", "2i", 0.4049, 0.3865, 0.9749], ["H", "2i", 0.436, 0.2956, 0.5127], ["H", "2i", 0.4592, 0.5475, 0.3138], ["H", "2i", 0.5033, 0.9335, 0.6124], ["O", "2i", 0.3698, 0.2284, 0.7573], ["O", "2i", 0.3467, 0.3546, 0.122], ["N", "2i", 0.3882, 0.4442, 0.2857], ["N", "2i", 0.4324, 0.3911, 0.8892]], "relaxed_in": "r²SCAN+rVV10", "starting_structure": "a measured one from the Crystallography Open Database"}, "values": {"sites": {"C1": {"Vzz_1e21_V_per_m2": 0.7, "asymmetry": 0.57}, "C2": {"Vzz_1e21_V_per_m2": 0.87, "asymmetry": 0.83}, "C3": {"Vzz_1e21_V_per_m2": -0.72, "asymmetry": 0.71}, "C4": {"Vzz_1e21_V_per_m2": 0.62, "asymmetry": 0.87}, "C5": {"Vzz_1e21_V_per_m2": 3.15, "asymmetry": 0.03}, "C6": {"Vzz_1e21_V_per_m2": 0.6, "asymmetry": 0.12}, "C7": {"Vzz_1e21_V_per_m2": 3.89, "asymmetry": 0.69}, "C8": {"Vzz_1e21_V_per_m2": 0.82, "asymmetry": 0.81}, "C9": {"Vzz_1e21_V_per_m2": 2.37, "asymmetry": 0.67}, "H1": {"Vzz_1e21_V_per_m2": 2.79, "asymmetry": 0.02, "isotope": "2H", "quadrupole_coupling_size_MHz": 0.193, "highest_NQR_line_MHz": 0.145}, "H2": {"Vzz_1e21_V_per_m2": 2.77, "asymmetry": 0.04, "isotope": "2H", "quadrupole_coupling_size_MHz": 0.191, "highest_NQR_line_MHz": 0.146}, "H3": {"Vzz_1e21_V_per_m2": 2.72, "asymmetry": 0.02, "isotope": "2H", "quadrupole_coupling_size_MHz": 0.188, "highest_NQR_line_MHz": 0.142}, "H4": {"Vzz_1e21_V_per_m2": 2.76, "asymmetry": 0.03, "isotope": "2H", "quadrupole_coupling_size_MHz": 0.191, "highest_NQR_line_MHz": 0.145}, "H5": {"Vzz_1e21_V_per_m2": 2.82, "asymmetry": 0.03, "isotope": "2H", "quadrupole_coupling_size_MHz": 0.195, "highest_NQR_line_MHz": 0.148}, "H6": {"Vzz_1e21_V_per_m2": 2.71, "asymmetry": 0.02, "isotope": "2H", "quadrupole_coupling_size_MHz": 0.187, "highest_NQR_line_MHz": 0.141}, "H7": {"Vzz_1e21_V_per_m2": 2.81, "asymmetry": 0.03, "isotope": "2H", "quadrupole_coupling_size_MHz": 0.195, "highest_NQR_line_MHz": 0.147}, "H8": {"Vzz_1e21_V_per_m2": 2.78, "asymmetry": 0.02, "isotope": "2H", "quadrupole_coupling_size_MHz": 0.192, "highest_NQR_line_MHz": 0.145}, "H9": {"Vzz_1e21_V_per_m2": 2.82, "asymmetry": 0.03, "isotope": "2H", "quadrupole_coupling_size_MHz": 0.195, "highest_NQR_line_MHz": 0.148}, "H10": {"Vzz_1e21_V_per_m2": 2.61, "asymmetry": 0.04, "isotope": "2H", "quadrupole_coupling_size_MHz": 0.18, "highest_NQR_line_MHz": 0.137}, "H11": {"Vzz_1e21_V_per_m2": 2.7, "asymmetry": 0.03, "isotope": "2H", "quadrupole_coupling_size_MHz": 0.187, "highest_NQR_line_MHz": 0.141}, "H12": {"Vzz_1e21_V_per_m2": 2.82, "asymmetry": 0.02, "isotope": "2H", "quadrupole_coupling_size_MHz": 0.195, "highest_NQR_line_MHz": 0.147}, "H13": {"Vzz_1e21_V_per_m2": 2.56, "asymmetry": 0.25, "isotope": "2H", "quadrupole_coupling_size_MHz": 0.177, "highest_NQR_line_MHz": 0.144}, "H14": {"Vzz_1e21_V_per_m2": 2.8, "asymmetry": 0.02, "isotope": "2H", "quadrupole_coupling_size_MHz": 0.194, "highest_NQR_line_MHz": 0.146}, "H15": {"Vzz_1e21_V_per_m2": 3.21, "asymmetry": 0.2, "isotope": "2H", "quadrupole_coupling_size_MHz": 0.222, "highest_NQR_line_MHz": 0.178}, "H16": {"Vzz_1e21_V_per_m2": 2.82, "asymmetry": 0.03, "isotope": "2H", "quadrupole_coupling_size_MHz": 0.195, "highest_NQR_line_MHz": 0.148}, "O1": {"Vzz_1e21_V_per_m2": -15.3, "asymmetry": 0.07, "isotope": "17O", "quadrupole_coupling_size_MHz": 9.48, "highest_NQR_line_MHz": 2.84}, "O2": {"Vzz_1e21_V_per_m2": -12.6, "asymmetry": 0.74, "isotope": "17O", "quadrupole_coupling_size_MHz": 7.81, "highest_NQR_line_MHz": 2.15}, "N1": {"Vzz_1e21_V_per_m2": -7.68, "asymmetry": 0.31, "Vzz_axis": "at 88° to the line to its nearest atom, an H", "isotope": "14N", "quadrupole_coupling_size_MHz": 3.8, "highest_NQR_line_MHz": 3.14}, "N2": {"Vzz_1e21_V_per_m2": -6.34, "asymmetry": 0.56, "Vzz_axis": "at 88° to the line to its nearest atom, an H", "isotope": "14N", "quadrupole_coupling_size_MHz": 3.13, "highest_NQR_line_MHz": 2.79}}}, "ground_state": {"method": "r²SCAN+rVV10", "program": "dft", "energy_above_hull_meV_per_atom": 81, "magnetic_order": "none"}, "notes_on_the_results": {"notes": ["By Löwdin's projections, N1's p orbital along the axis of Vzz holds 1.62 electrons, and the two across it 1.24 each on average; N2's p orbital along the axis of Vzz holds 1.59 electrons, and the two across it 1.26 each on average. These counts move charge from anions to cations, so they compare only between sites with like neighbours, and to about 0.03 electron. In our tests such counts followed large changes of a gradient, but not always those of about 10%.", "Where the asymmetry is near 1, Vzz's sign and axis say little.", "The remaining notes are on the crystal's structure and ground state.", "Its volume ends 9% smaller than in the measured structure from which it began. The calculation leaves out thermal and zero-point expansion."]}, "run_times": {"this_property": ["r²SCAN+rVV10 single point with electric field gradients (58 atoms, 96 k-points): 24 s on 16 vCPUs (AMD EPYC).", "r²SCAN+rVV10 single point (58 atoms, 96 k-points): 29 s on 16 vCPUs (AMD EPYC).", "Together these used 14 vCPU-minutes."]}}